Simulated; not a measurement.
{"material": "amorphous Ge₃₅S₃₅Te₃₀", "nominal_atomic_percent": {"Ge": 35.0, "S": 35.0, "Te": 30.0}, "how_its_cells_were_made": "A learned potential (a NEP) cooled 6 melts of about 100 atoms (starting temperature 1200 K) at 0.7 K/ps, under 0.3 GPa, and another, PET-MAD, annealed them. VASP, in r²SCAN+rVV10 without spin, then relaxed each glass's atoms and volume at 0 K. The melts were cooled under a load, which was chosen to bring six trial glasses near their measured densities. So fast a quench leaves more disorder than a real glass has, and the composition may really crystallise or unmix.", "cell": "Number 4 of 6. One cell's values scatter about the glass's.", "atoms_in_the_cell": {"Ge": 35, "S": 35, "Te": 30}, "structure": {"method": "A learned potential's quench, last relaxed in r²SCAN+rVV10 by our DFT code.", "cubic_cell_side_angstrom": 14.324, "positions_angstrom": {"Ge": [[4.77, 10.42, 9.1], [4.45, 13.43, 1.24], [0.45, 10.38, 0.8], [8.54, 3.91, 6.41], [5.64, 2.5, 8.0], [10.55, 11.37, 8.65], [4.26, 7.23, 9.43], [6.32, 4.11, 13.92], [10.91, 4.22, 1.81], [12.6, 8.58, 12.92], [12.26, 13.37, 11.19], [3.84, 1.56, 12.22], [2.65, 2.1, 6.53], [13.17, 6.28, 8.56], [0.12, 11.09, 4.18], [10.52, 1.73, 6.63], [8.24, 13.89, 8.51], [2.11, 11.39, 6.88], [6.91, 11.35, 2.55], [12.23, 1.68, 3.59], [9.17, 6.42, 0.03], [1.87, 1.53, 9.6], [2.59, 5.06, 13.54], [0.51, 7.46, 13.38], [7.65, 5.07, 3.21], [9.61, 1.98, 11.72], [0.4, 8.48, 6.38], [13.55, 13.41, 1.7], [1.12, 5.29, 6.09], [6.62, 10.2, 12.7], [0.32, 1.14, 11.57], [10.88, 1.0, 0.59], [10.13, 5.76, 9.91], [11.14, 9.17, 9.61], [10.1, 8.32, 12.99]], "S": [[0.17, 13.3, 11.84], [3.49, 0.22, 10.47], [9.53, 8.02, 10.78], [3.09, 9.19, 9.83], [0.45, 7.84, 8.53], [13.25, 10.04, 5.78], [9.02, 12.29, 9.97], [10.47, 3.78, 7.53], [12.01, 3.89, 3.72], [12.67, 12.11, 3.28], [1.09, 12.54, 0.9], [1.05, 9.58, 2.81], [12.87, 9.68, 10.92], [8.7, 3.65, 1.8], [12.38, 0.99, 5.68], [11.18, 6.29, 1.17], [1.64, 6.36, 11.82], [1.29, 0.66, 7.61], [14.05, 4.43, 7.65], [1.47, 12.64, 5.11], [12.62, 10.1, 0.29], [12.41, 5.75, 10.57], [9.11, 0.79, 13.63], [4.13, 12.05, 7.62], [14.13, 1.06, 2.56], [10.39, 0.34, 8.33], [8.58, 1.86, 5.51], [11.89, 2.95, 0.24], [14.3, 6.83, 4.96], [10.43, 0.7, 2.75], [8.97, 5.54, 4.96], [6.66, 4.48, 7.41], [2.43, 9.33, 6.03], [1.68, 9.43, 13.55], [12.08, 13.55, 0.02]], "Te": [[6.8, 13.9, 2.54], [0.76, 5.97, 1.1], [1.66, 2.11, 13.6], [7.27, 12.28, 6.53], [5.56, 10.45, 4.55], [9.42, 10.68, 2.51], [9.16, 8.7, 4.34], [3.25, 3.75, 8.63], [9.1, 4.61, 12.23], [5.16, 4.5, 3.75], [6.18, 7.63, 12.06], [5.21, 10.64, 0.61], [7.52, 7.55, 2.26], [9.87, 11.54, 6.1], [6.33, 8.58, 8.24], [4.86, 2.75, 1.48], [11.21, 7.61, 7.45], [5.69, 0.48, 13.63], [7.22, 1.57, 9.94], [5.15, 7.59, 4.04], [12.27, 1.86, 10.82], [4.94, 1.05, 5.89], [12.83, 12.85, 8.44], [1.58, 3.31, 4.48], [5.57, 11.94, 11.07], [9.14, 10.76, 13.16], [3.5, 6.19, 6.68], [4.87, 3.87, 11.56], [5.09, 6.6, 0.11], [0.79, 11.47, 9.09]]}}, "density": {"method": "The volume that VASP's r²SCAN+rVV10 gave after the learned potential's quench.", "known_error": "It was about 4% under the measured density in 32 chalcogenide glasses and films.", "g_per_cm3": 4.23}, "thermal_conductivity": {"method": "Calculated by the harmonic theory of Allen and Feldman, in r²SCAN+rVV10 without spin, by our plane-wave PAW DFT code. That relaxed the cell's atoms again at its volume, to 0.003 eV/Å, and found its force constants by perturbation theory, at 300 eV and Γ. They were interpolated to 4×4×4 wavevectors. The long-ranged forces of the Born charges are left out in this cell, and the levels there are smeared by 0.05 eV. A mode's diffusivity sums its couplings to the others by the heat flux, and we gave that sum's delta function a Gaussian's standard deviation of 0.45 meV, which is four spacings of the lower half of the modes. The modes have Bose–Einstein statistics, and the structure is frozen at every temperature. Anharmonicity, the long free paths of sound waves, any electrons' heat and a film's interfaces are left out.", "known_error": "It usually reads low, and it failed its check on changes. For about 35 chalcogenide glasses and films at room temperature, it gave a median of about 0.75 of the measured value, and 0.6 to 1.15 for eight in ten. Most bulk selenides read about 0.7, as did Ge₂Sb₂Te₅, the best-measured film, while one laboratory's films and two Te-rich glasses mostly read high. It followed the changes among bulk Ge–Ga–Se glasses, but among like tellurides it did worse than assuming none. Other temperatures are unchecked, and many such glasses soften or crystallise below 600 K.", "at_300_k_w_per_m_k": 0.156, "along_x_y_and_z_at_300_k_w_per_m_k": [0.134, 0.164, 0.168], "by_temperature_w_per_m_k": {"100 K": 0.139, "150 K": 0.148, "200 K": 0.152, "250 K": 0.154, "300 K": 0.156, "400 K": 0.157, "500 K": 0.158, "600 K": 0.158}, "notes_on_the_results": {"cautions": ["Its response to a field was very uneven, or off by over 10% by the program's estimate, so it was run again without the field."]}}, "run_times": ["r²SCAN+rVV10 relaxation, perturbation theory with a field and Allen–Feldman sums in our DFT code (100 atoms): 956 s on 16 vCPUs (AMD EPYC).", "r²SCAN+rVV10 relaxation, perturbation theory and Allen–Feldman sums in our DFT code (100 atoms): 681 s on 16 vCPUs (AMD EPYC)."]}